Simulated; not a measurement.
{"formula": "Na2NpO3", "space_group": "C2/m", "property": "band gap", "method": {"name": "HSE06, without phonons or spin–orbit coupling", "program": "dft", "known_error": "We have no test on such magnets, and in our tests on four magnetic dioxides of actinides HSE06 missed the measured gap by 0.3 eV on average."}, "notes": ["Whether the gap is direct is judged in the zone of the magnetic cell, which is 4 times as large as the crystal's primitive cell and folds its bands.", "Spin–orbit coupling, which is left out, splits a partly filled f shell, and may change this gap markedly.", "The remaining notes are on the crystal's structure and ground state.", "A partly filled 5f shell has several states in r²SCAN, and a calculation can end in one that is up to 0.1 eV per atom above the lowest, with another gap and another ranking of the magnetic orders.", "The ground state's moments on neptunium are the spins alone, without the orbital moments that spin–orbit coupling brings. The real moments on neptunium, and their order, may be quite different, or they may vanish.", "r²SCAN puts the filled 5f levels of neptunium too high and the empty ones too low, so the real gap may be much wider than r²SCAN's, as it was by 1.5 to 2 eV in our tests of three dioxides.", "r²SCAN can choose the wrong magnetic order, or give one to a crystal that really has none."], "caution": "The crystal's structure or ground state is in some doubt; see the notes after the results.", "values": {"band_gap_eV": 3.34, "gap_type": "direct", "least_direct_gap_eV": 3.34, "band_gap_with_spin_orbit_eV": null}, "structure": {"cell": {"a": 5.994, "b": 10.34, "c": 5.858, "beta": 110.32}, "sites": [["Na", "2a", 0, 0, 0], ["Na", "2d", 0, 0.5, 0.5], ["Na", "4g", 0, 0.3429, 0], ["Np", "4h", 0, 0.1672, 0.5], ["O", "4i", 0.2122, 0, 0.7234], ["O", "8j", 0.2438, 0.1819, 0.2819]], "relaxed_in": "r²SCAN", "starting_structure": "a calculated one from the Alexandria database"}, "ground_state": {"method": "r²SCAN", "program": "dft", "energy_above_hull_meV_per_atom": 0, "band_gap_eV": 1.34, "band_gap_with_spin_orbit_eV": 1.16, "magnetic_order": "antiferromagnetic"}, "notes_on_the_results": {"notes": ["HSE06 with spin–orbit coupling isn't set up here for magnets. The change that the coupling makes in r²SCAN would leave a gap of 3.16 eV, but what it does to this partly filled shell there needn't hold in HSE06.", "The remaining notes are on the crystal's structure and ground state.", "The ground state's band edges weren't searched for again with spin–orbit coupling, so its gap with that may be too wide."]}, "run_times": {"this_property": ["HSE06 single point with band energies, 2 runs (48 atoms, 12 k-points, bands at 6 k-points, spin-polarised): 18 min to 2.0 h each on 32 vCPUs.", "PBEsol+U single point, with its SCF unconverged (48 atoms, 4 k-points, spin-polarised): 25 min on 4 vCPUs (Intel Xeon).", "PBEsol+U single point, 2 runs (48 atoms, 4 k-points, spin-polarised): 1.7 to 23 min each on 4 vCPUs (Intel Xeon).", "PBEsol+U search for the lowest filling of the orbitals (48 atoms, 4 k-points, spin-polarised, light settings): 7.6 min on 16 vCPUs (Intel Xeon).", "Together these used 78 vCPU-hours."]}}